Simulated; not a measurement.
{"formula": "HfZrNi6", "space_group": "P6_3/mmc", "property": "plasma frequency and Fermi velocity", "method": {"name": "r²SCAN", "program": "The DFT code and BoltzTraP2 26.3.1", "known_error": "In our tests on 28 metals, its plasma frequencies missed the measured ones by 13% in the median and were mostly too high, most of all in the magnets Fe and FeSn, at 1.7 and 2.6 times the measured."}, "notes": ["BoltzTraP2 interpolated the bands from 216 irreducible k-points. The sums over the Fermi surface are at 300 K, without spin–orbit coupling. The plasma frequency is Drude's, unscreened. All electrons are taken to have one mean free path λ, which isn't calculated. Correlations that make electrons heavier are left out."], "values": {"plasma_frequency_eV": 2.46, "rms_fermi_velocity_1e5_m_per_s": 4.22, "resistivity_times_mean_free_path_1e-16_ohm_m2": 39.2, "lowest_plasma_frequency_eV": 2.37, "highest_plasma_frequency_eV": 2.63, "resistivity_times_mean_free_path_along_best_axis_1e-16_ohm_m2": 29.3, "resistivity_times_mean_free_path_along_worst_axis_1e-16_ohm_m2": 47.1}, "structure": {"cell": {"a": 5.248, "c": 8.51}, "sites": [["Hf", "2a", 0, 0, 0], ["Zr", "2c", "1/3", "2/3", 0.25], ["Ni", "6g", 0.5, 0, 0], ["Ni", "6h", 0.8221, 0.6442, 0.25]], "relaxed_in": "r²SCAN", "starting_structure": "a calculated one, made by putting other elements into a structure from the Materials Project or the Crystallography Open Database and relaxing it with the learned potential PET-OMat"}, "ground_state": {"method": "r²SCAN", "program": "dft", "energy_above_hull_meV_per_atom": 5, "magnetic_order": "none"}, "notes_on_the_results": {"notes": ["The plasma frequency is 2.37 eV in the ab plane and 2.63 along c, with a root mean square of 2.46. On their own k-mesh, these sums have 0.17 states per eV and atom at the Fermi level.", "The resistivity times λ is 47.1 × 10⁻¹⁶ Ω m² in the ab plane and 29.3 along c, with a harmonic mean of 39.2."]}, "run_times": {"this_property": ["r²SCAN single point with band energies, 5 runs (16 atoms, 320 k-points): from 15 s (bands at 216 k-points) to 54 s (bands at 320 k-points) on 16 vCPUs, summing to 2.7 min.", "BoltzTraP2, band interpolation and Boltzmann transport, 3 runs (16 atoms, 7 bands): from 4 s (48 irreducible k-points) to 4 s (216 irreducible k-points) on 4 vCPUs (AMD EPYC), summing to 12 s.", "Together these used 43 vCPU-minutes."]}}